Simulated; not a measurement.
{"formula": "MgVRhIr", "space_group": "P4mm", "property": "magnetic moments under pressure", "method": {"name": "r²SCAN, from cells of slightly less and more volume with the shape and atoms relaxed, at 0 K", "program": "dft", "known_error": "In our tests of r²SCAN on three strongly magnetic metals, the net moment's fall with pressure was within 12% of the measured one in two of them, but three times too small in YFe₂, and in 29 crystals whose d ln m/d ln V was 1 or more, another meta-GGA found no magnetic order in half, and typically differed by a factor of two in the rest."}, "notes": ["The values leave out spin–orbit coupling.", "The remaining notes are on the crystal's structure and ground state.", "r²SCAN can give a metal moments that are too large, or that the real one lacks, and can choose the wrong order."], "caution": "The crystal's structure or ground state is in some doubt; see the notes after the results.", "structure": {"cell": {"a": 2.915, "c": 6.735}, "sites": [["Mg", "1a", 0, 0, 0], ["V", "1a", 0, 0, 0.4986], ["Rh", "1b", 0.5, 0.5, 0.2663], ["Ir", "1b", 0.5, 0.5, 0.7283]], "relaxed_in": "r²SCAN", "starting_structure": "a calculated one from the Alexandria database"}, "values": {"log_moment_slope_with_log_volume": -0.46, "hydrostatic_bulk_modulus_GPa": 168}, "ground_state": {"method": "r²SCAN", "program": "dft", "energy_above_hull_meV_per_atom": 35, "magnetic_order": "ferromagnetic", "kind_of_order_is_decided_in_this_method": false}, "notes_on_the_results": {"notes": ["With 2% less and more volume (steps of 0.02 in ln V), and the shape and atoms relaxed, in the same magnetic order, the pressure changes by +3.53 and −3.19 GPa, which is a bulk modulus of 168 GPa. Each 1% of volume changes a by 0.18% and c by 0.65%.", "The integral of the spin density's size, which is 0.25 μB per atom, changes by +0.81% when squeezed and by −1.02% when stretched, so d ln m/d ln V is −0.46. The net moment changes by +0.022 and −0.025 μB per formula unit.", "The remaining notes are on the crystal's structure and ground state.", "The magnetic order is undecided, since the lowest states are too close to rank with confidence."]}, "run_times": {"this_property": ["r²SCAN relaxation in a fixed cell, 7 runs (4 atoms, 3,584 k-points, spin-polarised): from 10 s (1 step) to 78 s (4 steps) on 16 vCPUs, summing to 3.4 min."]}}